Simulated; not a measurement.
{"formula": "SrMgZnF6", "space_group": "P-31c", "property": "point defect", "of": {"defect": "La on Sr's site"}, "method": {"name": "r²SCAN supercell at one k-point, searched from several starting structures in PBEsol, corrected for its size, and set against HSE06's band edges", "program": "VASP 6.6.1, with our DFT code for the band edges and the permittivity, and pydefect 0.10.1 for the correction"}, "notes": ["Charges from +1 to −1 were calculated, in a supercell of 72 atoms whose images lie 10.4 Å apart. There, at one mean-value k-point, away from Γ, VASP relaxed nine defect structures with PBEsol, and then, with r²SCAN, the best at each charge that the defect held. A relaxation stops, often at its first step in the second functional, once it is predicted to gain under 4 meV more in the first or 8 meV in the second, and that gain is counted. One that runs out of steps may have up to 50 meV left. The size correction (after Kumagai and Oba) uses a static permittivity of 6.3 to 7.4 by axis.", "Only the nearest neighbours are listed, so longer bonds may be left out.", "The remaining notes are on the crystal's structure and ground state.", "The gap of a halide in r²SCAN is typically 25 to 35% too narrow, by our tests."], "caution": "Some of these results are doubtful; see the notes after them.", "values": {"stable_charges": null, "transition_levels": null, "formation_energy_with_fermi_level_at_valence_band_top_eV": null, "formation_energy_with_fermi_level_in_mid_gap_eV": null}, "structure": {"cell": {"a": 5.268, "c": 10.397}, "sites": [["Sr", "2b", 0, 0, 0], ["Mg", "2c", "1/3", "2/3", 0.25], ["Zn", "2d", "2/3", "1/3", 0.25], ["F", "12i", 0.0065, 0.3696, 0.1439]], "relaxed_in": "r²SCAN", "starting_structure": "a calculated one from the Alexandria database"}, "ground_state": {"method": "r²SCAN", "program": "our DFT code", "energy_above_hull_meV_per_atom": 17, "magnetic_order": "none"}, "notes_on_the_results": {"notes": ["The band edges are HSE06's, by our DFT code, 7.9 eV apart. Aligned by the mean electrostatic potential, HSE06's valence-band top lies 1.34 eV below r²SCAN's, and its conduction-band bottom 0.42 eV above r²SCAN's, whose gap is 6.10 eV with the supercell's settings. Unless it is said below, a deep level stays put while those edges move, so its depth changes by that edge's shift.", "The defect's levels aren't settled, since at a charge of −1 the whole cell rearranged. Started from the same rearrangement, the perfect supercell gains nothing that matters in PBEsol, so the rearrangement is the defect's own, and reaches too far for this cell.", "The study goes on without counting those runs of the defect, so none of the numbers below is settled. That leaves no calculated state at a charge of −1, though one there may be stable. It may lie far lower, so any formation energy below may be far too high, and any charge beyond those that were calculated is a guess. As the Fermi level rises through the gap, the defect's charge goes from +1 to 0. (+1/0) lies 5.36 eV above the valence-band top and 2.50 eV below the conduction-band bottom: its electron traps itself on a single La (one with 6 F neighbours). That comes from the closed shell's own orbital, counted from the band edge, which avoids the self-interaction that spreads such a carrier. This level moves with that edge, so HSE06's shift is no part of its depth.", "At a charge of +1, it has 6 F at 2.37 Å, where Sr had 6 F at 2.44 Å. At a charge of 0 the defect has the trapped electron. 100% of its orbital is on one La. The La's 6 bonds to F, of 2.37 Å, lengthen by 0.17 Å.", "Formation energy, not settled: −0.44 eV with the Fermi level in mid-gap (−4.37 eV at the valence-band top and 1.00 eV at the conduction-band bottom), under the conditions of growth that favour the defect most, with chemical potentials, counted from the elements at 0 K, of −6.37 eV for La and −4.95 eV for Sr, in equilibrium with elemental Zn, solid SrF₂ from the Materials Project, solid ZnF₂ from the Materials Project and solid LaF₃ from the Materials Project. Where the energy is below zero, the defect would form until it had moved the Fermi level. These energies put the crystal 17 meV per atom above its competing phases of other formulas, which is within the functional's error, so it is taken as level with them, which narrows the chemical potentials' range or fixes them.", "At a charge of 0 the defect can capture a hole from the valence-band top, which frees 5.36 eV. Its luminescence isn't settled, since its levels aren't, so these numbers are only for information. The atoms then move, by 2.5 amu^½ Å in mass-weighted distance, and give 1.66 eV to phonons, so the emission peaks at 3.70 eV. Of that relaxation, 0.64 eV is the correction for the cell's size, mostly for the ions' polarisation beyond it. The motion and its forces are only those within the cell. By the forces that set off that motion, the phonons' mean energy is 50 meV, and so the Huang–Rhys factor is 33. That makes the band 0.68 eV wide at half its height in the cold, and 0.79 eV at 300 K. The two states' parabolas cross 2.1 eV up, which is the classical barrier to capture without light. Any error in HSE06's gap passes into these energies.", "At a charge of −1 at least one starting structure didn't settle, or rearranged the whole cell, and is left out. Where La has a partly filled d or f shell, its levels are less sure, since r²SCAN misplaces such a shell. At a charge of −1 the extra electrons spread widely from each of the search's usual starting structures that settled in PBEsol, whose conduction band lies too low. So three distorted starting structures were relaxed again at a k-point where that band lies 0.82 eV higher. The lowest structure that kept those electrons localised is the best at that charge back at the usual k-point, but its distortion reaches too far for this cell. A DX centre isn't ruled out.", "These further numbers aren't settled. A state at a charge of −1 isn't counted, since the whole cell rearranged. If it is counted, then by r²SCAN's own states, at +1 and −1, without the trapped one, (+1/−1) lies 1.11 eV below the conduction-band bottom."], "on_the_method": {"known_error": "Twenty donors' levels were 0.15 eV from measured ones on average, but the seven deeper than 0.1 eV were 0.4 off and the worst 1.4; formation energies were 0.5 eV off for Schottky and Frenkel pairs, nearly all in halides, and a like calculation of neutral oxygen vacancies was 0.8 eV off."}}, "run_times": {"this_property": ["Our DFT code, r²SCAN single point (18 atoms, 48 k-points): 7 s on 4 vCPUs (Intel Xeon).", "Our DFT code, HSE06 single point with band energies (18 atoms, 32 k-points, bands at 1 k-point): 26 s on 16 vCPUs (AMD EPYC).", "Our DFT code, r²SCAN single point with band energies (18 atoms, 75 k-points, bands at 4 k-points): 9 s on 4 vCPUs (Intel Xeon).", "Our DFT code, r²SCAN DFPT Γ-point phonons, permittivity and Born charges with their ground state (18 atoms, 48 k-points, further k-points of its own for the field's response): 34 s on 16 vCPUs (AMD EPYC).", "pydefect, finite-size charge corrections, 15 runs: 2 to 5 s each on 4 vCPUs (AMD EPYC), summing to 43 s.", "Its runs, timed or not, include those on the perfect crystal, and any on an element, but not those behind its hull of competing phases."]}}